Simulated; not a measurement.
{"formula": "CsRbHfCl6", "space_group": "P-31c", "property": "spin–orbit splittings at the band edges", "method": {"name": "r²SCAN with spin–orbit coupling", "program": "dft", "known_error": "In our tests on 11 semiconductors with no atom heavier than tellurium, r²SCAN's split-off energies were typically 5% under the measured ones (in Carrier and Wei, arXiv:cond-mat/0403409), while its gaps are usually too narrow, and its spin splittings have had only one test against measurement (Sakano et al., arXiv:1205.3005)."}, "notes": ["The bands, and so the gap, were made self-consistent with spin–orbit coupling, with no atom moved.", "The crystal has an inversion, which with time reversal keeps every level twofold, so no band's spins are split.", "The remaining notes are on the crystal's structure and ground state.", "The gap of a halide in r²SCAN+rVV10 is typically 25 to 35% too narrow, by our tests."], "caution": "Some of these results are doubtful; see the notes after them.", "values": {"r²SCAN_gap_without_the_coupling_eV": 4.74, "r²SCAN_gap_with_the_coupling_eV": 4.65, "valence_top_at": "Γ", "conduction_bottom_at": "Γ", "valence_spin_splitting_meV": 0, "valence_spin_splitting_coefficient_α_eV_Å": 0, "conduction_spin_splitting_meV": 0, "conduction_spin_splitting_coefficient_α_eV_Å": 0}, "structure": {"cell": {"a": 7.945, "c": 11.62}, "sites": [["Cs", "2b", 0, 0, 0], ["Rb", "2c", "1/3", "2/3", 0.25], ["Hf", "2d", "2/3", "1/3", 0.25], ["Cl", "12i", 0.077, 0.4174, 0.6285]], "relaxed_in": "r²SCAN+rVV10", "starting_structure": "a calculated one from the Alexandria database"}, "ground_state": {"method": "r²SCAN+rVV10", "program": "dft", "energy_above_hull_meV_per_atom": 93, "magnetic_order": "none"}, "notes_on_the_results": {"notes": ["Without the coupling, the conduction edge at Γ has three levels within 44 meV. With it, the second pair of levels there lies 25 meV higher than the first, and the third 92 meV higher. The closest fit to one threefold level has a split-off energy of 73 meV, with the reverse of the coupling's sign in p orbitals. That doesn't count as a value, since without the coupling another level lies only 28 meV beyond them, and may be among those pairs.", "Without the coupling, the valence edge isn't a threefold level that lies clear of the other bands, so it gets no split-off energy."]}, "run_times": {"this_property": ["r²SCAN single point, 2 runs (18 atoms): 17 s (18 k-points) and 31 s (81 k-points) on 4 vCPUs (Intel Xeon).", "r²SCAN single point with band energies, 2 runs (18 atoms, 18 k-points): 11 s (bands at 17 k-points) and 12 s (bands at 32 k-points) on 16 vCPUs (Intel Xeon).", "r²SCAN+SOC single point with band energies (18 atoms, 18 k-points, with a search for the band edges over many further k-points): 20 s on 16 vCPUs (Intel Xeon).", "Together these used 15 vCPU-minutes."]}}